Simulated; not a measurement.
{"formula": "Y3RuO6", "space_group": "R-3", "property": "electric field gradients and quadrupole couplings", "method": {"name": "r²SCAN", "program": "dft", "known_error": "In our tests on 74 crystals, none a known magnet or with a U, 83 quadrupole couplings lay typically 10% from the measured ones, but small ones can be far off, and in four salts with nearly degenerate d orbitals Fe's Mössbauer splittings were mostly 1.6 to 3 times too large."}, "notes": ["The gradients are for atoms at rest. Vzz is the tensor's principal value of largest size. A coupling is the size of eQVzz/h, for the isotope's tabulated quadrupole moment Q (Stone, IAEA, INDC(NDS)-0833, 2021). A site's number counts its element's sites in the structure's order.", "The gradients are those of the magnetic state, whose order, uneven filling of the orbitals or slight distortion can give a site a gradient or an asymmetry that the structure's symmetry forbids. Where it makes a site's atoms differ, the largest is given. An NQR line leaves out the hyperfine field of that order, which would split it.", "The remaining notes are on the crystal's structure and ground state.", "r²SCAN can choose the wrong magnetic order, or give one to a crystal that really has none."], "caution": "Some of these results are doubtful; see the notes after them.", "values": {"sites": {"Y": {"Vzz_1e21_V_per_m2": -3.56, "asymmetry": 0.85}, "Ru1": {"Vzz_1e21_V_per_m2": -6.35, "asymmetry": 0.0, "isotope": "101Ru", "quadrupole_coupling_size_MHz": 70.7, "highest_NQR_line_MHz": 21.2}, "Ru2": {"Vzz_1e21_V_per_m2": -19.8, "asymmetry": 0.0, "isotope": "101Ru", "quadrupole_coupling_size_MHz": 220, "highest_NQR_line_MHz": 66.1}, "O1": {"Vzz_1e21_V_per_m2": 6.35, "asymmetry": 0.32, "Vzz_axis": "along its bonds to Ru and Y", "isotope": "17O", "quadrupole_coupling_size_MHz": 3.93, "highest_NQR_line_MHz": 1.16}, "O2": {"Vzz_1e21_V_per_m2": 6.05, "asymmetry": 0.16, "Vzz_axis": "towards a neighbouring Ru", "isotope": "17O", "quadrupole_coupling_size_MHz": 3.75, "highest_NQR_line_MHz": 1.12}}}, "structure": {"cell": {"a": 9.752, "c": 9.482}, "sites": [["Y", "18f", 0.0478, 0.2676, 0.1671], ["Ru", "3a", 0, 0, 0], ["Ru", "3b", 0, 0, 0.5], ["O", "18f", 0.032, 0.209, 0.9034], ["O", "18f", 0.0433, 0.2003, 0.3961]], "relaxed_in": "r²SCAN", "starting_structure": "a calculated one from the Alexandria database"}, "ground_state": {"method": "r²SCAN", "program": "dft", "energy_above_hull_meV_per_atom": 61, "magnetic_order": "ferromagnetic", "kind_of_order_is_decided_in_this_method": false}, "notes_on_the_results": {"notes": ["By Löwdin's projections, O1's p orbital along the axis of Vzz holds 1.56 electrons, and the two across it 1.72 each on average; O2's p orbital along the axis of Vzz holds 1.57 electrons, and the two across it 1.71 each on average. These counts move charge from anions to cations, so they compare only between sites with like neighbours, and to about 0.03 electron. In our tests an imbalance of under 0.2 electron followed the gradient poorly.", "Where the asymmetry is near 1, Vzz's sign and axis say little.", "The remaining notes are on the crystal's structure and ground state.", "The magnetic order is undecided, since the lowest states are too close to rank with confidence.", "The gap depends on the order: in r²SCAN and on the same k-points, another state, with opposed spins and no net moment, has a gap that is 0.08 eV wider.", "Without a U, the gap in r²SCAN of a compound with moments on an open d shell can be several times too narrow.", "The ground state leaves out spin–orbit coupling, which is strong on Ru, and can change or remove the moments, and with them the order and any gap."]}, "run_times": {"this_property": ["r²SCAN single point with electric field gradients (20 atoms, 160 k-points, spin-polarised): 17 s on 16 vCPUs (AMD EPYC).", "r²SCAN single point (20 atoms, 160 k-points, spin-polarised): 22 s on 16 vCPUs (AMD EPYC).", "Together these used 10 vCPU-minutes."]}}